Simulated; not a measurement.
{"formula": "Sc2TiO5", "space_group": "Cmcm", "property": "refractive index and optical absorption", "method": {"name": "r²SCAN by independent particles, moved to HSE06's gap, without excitons, local fields, phonons or spin–orbit coupling", "program": "dft", "known_error": "In our tests on 54 crystals with direct gaps over 1.2 eV, it missed the refractive index measured below the gap by 3% on average, while Abbe numbers were about a quarter too high, and absorption near the edge was often only half the measured."}, "notes": ["The onsets share the error of HSE06's gap. In our tests on 35 oxides of early transition metals to which it gave over 4 eV, HSE06's gap was always wider than the measured one, mostly an edge of absorption, by 1.0 eV on average.", "The remaining notes are on the crystal's structure and ground state.", "In a wide-gap oxide of Ti, V, Nb, Ta, Mo or W, the gap in r²SCAN is typically 0 to 15% below the measured edge of absorption, by our tests."], "caution": "The crystal's structure or ground state is in some doubt; see the notes after the results.", "values": {"refractive_index_at_long_wavelengths": 2.02, "electronic_permittivity": 4.08, "refractive_index_at_589_nm": 2.07, "refractive_index_at_589_nm_by_polarisation": {"along a": 2.04, "along b": 2.08, "along c": 2.08}, "birefringence_at_long_wavelengths": 0.041, "birefringence_at_589_nm": 0.044, "abbe_number": 31, "onset_of_direct_absorption_at_1_per_μm_eV": 5.05, "onset_above_band_gap_eV": 0.13, "onset_of_direct_absorption_at_10_per_μm_eV": 5.35, "direct_absorption_at_589_nm_per_μm": 0, "efficiency_of_an_ideal_solar_cell_0.5_μm_thick_by_direct_absorption_percent": 0.0}, "structure": {"cell": {"a": 3.872, "b": 10.256, "c": 10.063}, "sites": [["Sc", "8f", 0, 0.142, 0.0649], ["Ti", "4c", 0, 0.8222, 0.25], ["O", "4c", 0, 0.2634, 0.25], ["O", "8f", 0, 0.0488, 0.6205], ["O", "8f", 0, 0.2993, 0.5838]], "relaxed_in": "r²SCAN", "starting_structure": "a calculated one from the Open Quantum Materials Database"}, "ground_state": {"method": "r²SCAN", "program": "dft", "energy_above_hull_meV_per_atom": 7, "magnetic_order": "none"}, "notes_on_the_results": {"notes": ["Every transition is moved up by 1.28 eV, which makes the least direct gap 5.01 eV, as in HSE06. The band gap in HSE06 is 4.92 eV, and without phonons nothing is absorbed between the two.", "The transition across r²SCAN's least direct gap, at Γ, is weak: its Kane energy 2|p|²/m is 0.23 eV, as a mean over polarisations (0.68 along a, 0.00 along b and 0.00 along c). That is summed over the 2 transitions within about 0.03 eV of the lowest. The first transition at that point whose mean Kane energy is 1 eV or more lies 1.67 eV higher.", "Some polarisation reaches 1 per μm at 5.03 eV, and at 5.19 eV all of them do, a spread of 0.16 eV. By axis, it is first reached at 5.03 eV along a, 5.19 eV along b and 5.04 eV along c.", "Up to 12 eV, the mean ε₂, smoothed, has peaks of 5.2 at 5.9 eV, 5.9 at 8.4 eV, 6.1 at 9.2 eV and 7.4 at 10.3 eV.", "The remaining notes are on the crystal's structure and ground state.", "The crystal lies 7 meV per atom above another structure of this formula, one from the Materials Project in space group Cmc2_1."]}, "run_times": {"this_property": ["HSE06 single point with band energies (16 atoms, 24 k-points, bands at 5 k-points): 18 s on 16 vCPUs (AMD EPYC).", "r²SCAN single point with independent-particle optics, 2 runs (16 atoms, 80 k-points): 16 s (1 k-point for the optics, 57 empty bands) and 5.0 min (75 empty bands) on 4 vCPUs (AMD EPYC).", "Together these used 26 vCPU-minutes."]}}